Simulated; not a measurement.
{"formula": "YFe2Al10", "space_group": "Cmcm", "property": "dilute substitutional solute", "of": {"solute": "P"}, "method": {"name": "r²SCAN supercell, relaxed in a fixed cell and corrected for its strain", "program": "dft", "known_error": "In pure non-magnetic metals, plain r²SCAN missed 22 measured heats of solution by 0.13 eV on average and up to 0.5, 32 changes of volume by 0.6 Å³ and up to 3.8, with transition metals' the worst, and 18 bindings with a vacancy by 0.07 eV and up to 0.2, and all three heats at saturation were 0.3 to 0.7 eV too high; no compound was checked; no magnet was checked in this functional."}, "notes": ["One atom of P took the place of one of Al or Fe or Y in an antiferromagnetic supercell of 104 atoms that repeats every 12.6 Å, and the atoms were relaxed in the fixed cell. Each of seven unlike sites was calculated.", "An element's sites are numbered in the order in which the structure lists them."], "caution": "Some of these results are doubtful; see the notes after them.", "values": {"replaces": "Al", "site": ["Al", "8g", 0.228, 0.3603, 0.25], "heat_of_solution_from_its_element_eV": -0.12, "chemical_potential_of_the_replaced_atom_for_that_heat_from_its_element_eV": -0.11, "heat_of_solution_at_saturation_eV": 1.67, "change_of_volume_Å3_per_solute_atom": -4.8}, "structure": {"cell": {"a": 8.882, "b": 10.086, "c": 8.914}, "sites": [["Y", "4c", 0, 0.1251, 0.25], ["Fe", "8d", 0.25, 0.25, 0], ["Al", "8e", 0.2275, 0, 0], ["Al", "8f", 0, 0.1596, 0.5973], ["Al", "8f", 0, 0.3755, 0.0506], ["Al", "8g", 0.1506, 0.6288, 0.25], ["Al", "8g", 0.228, 0.3603, 0.25]], "relaxed_in": "r²SCAN", "starting_structure": "a calculated one from the Materials Project"}, "ground_state": {"method": "r²SCAN", "program": "dft", "energy_above_hull_meV_per_atom": 0, "magnetic_order": "antiferromagnetic"}, "notes_on_the_results": {"notes": ["Its heat of solution on Al5 is −0.12 eV, counted from black P (space group Cmce; measured enthalpies usually start from red P or else from white P, which lies higher), so dissolving it gives off heat. That is for the growth of the host that favours the solute most, with a chemical potential, counted from the element at 0 K, of −0.11 eV for Al, in equilibrium with solid YAl₃ from the Materials Project and solid YFe₃Al₉ from the Materials Project. The heat would be −0.06 eV on Al3, 0.08 eV on Al2, 0.09 eV on Al4, 0.48 eV on Al1, 1.22 eV on Fe and 1.42 eV on Y, in the growth that favours each. So those differences needn't be site preferences. The P prefers the site of Al5 to that of Fe by 1.73 eV where the host is grown poorest in Al, the site of Al5 to that of Fe by 1.23 eV where it is poorest in Fe, and the site of Al5 to that of Fe by 1.33 eV where it is poorest in Y. At saturation the heat on Al5 is 1.67 eV, with chemical potentials, counted from the elements at 0 K, of −1.68 eV for P and 0.00 eV for Al, in equilibrium with elemental Al, solid Fe₄Al₁₃ from the Materials Project and solid YP from the Materials Project. The higher the heat at saturation, the less dissolves.", "With the P on Al5, relaxing moves the nearest atoms: 2 Fe by 0.11 Å inwards; 8 Al by between 0.07 Å inwards and 0.05 Å outwards. The P ends 0.34 Å off the site, and as nearest neighbours has 2 Fe at 2.37 Å, 8 Al at 2.53 to 3.06 Å and 1 Y at 2.86 Å. By the cell's stress and the host's bulk modulus, each atom of P would shrink the crystal by 4.8 Å³, or 31% of a mean atom's volume. The P has next to no moment.", "On Al3 the P would change the volume by −4.9 Å³, and has 2 Fe at 2.44 Å, 8 Al at 2.44 to 3.11 Å and 1 Y at 2.91 Å. On Al2 it would change the volume by −5.2 Å³, and has 2 Fe at 2.44 Å and 8 Al at 2.50 to 2.92 Å. On Al4 it would change the volume by −5.1 Å³, and has 9 Al at 2.44 to 3.11 Å, 2 Fe at 2.49 Å and 1 Y at 2.99 Å. On Al1 it would change the volume by −2.6 Å³, and has 2 Fe at 2.46 Å, 8 Al at 2.46 to 3.15 Å and 2 Y at 2.98 Å. On Y it would change the volume by +0.2 Å³, ends 1.09 Å off the site, and has 4 Al at 2.36 to 2.59 Å and 2 Fe at 2.58 to 2.61 Å.", "With the P on Fe, a check fails. It changes the moments of atoms over 5.0 Å away by up to 0.7 μB, so the supercell has left the crystal's magnetic state. That bears only on a much dearer site's figure.", "No site between the atoms was calculated. Each cell was relaxed again after the P had been pushed 0.3 Å off its place, so that no symmetry could hold it. That lowered the cell's energy by 0.46 eV for the lone P on Y, and the results above are for that form. A lower form may still have been missed. Zero-point motion and the entropy of vibrations are left out.", "The remaining notes are on the crystal's structure and ground state.", "Only some starts reach its moments, and DFT often gives such a metal moments that the real one lacks, so this one's may not be real."]}, "run_times": {"this_property": ["Choice of a supercell: 2 s on 16 vCPUs (AMD EPYC).", "r²SCAN single point, 6 runs (spin-polarised): from 2.4 min (52 atoms, 250 k-points) to 20 min (104 atoms, 5×5×5 k-mesh) on 16 vCPUs (AMD EPYC), summing to 49 min.", "r²SCAN single point, 5 runs (104 atoms, 5×5×5 k-mesh, spin-polarised): 9.8 to 12 min each on 32 vCPUs (AMD EPYC), summing to 55 min.", "r²SCAN relaxation in a fixed cell, 22 runs (104 atoms, 16 k-points, spin-polarised): from 2.4 min (4 steps) to 7.9 min (8 steps) on 16 vCPUs (AMD EPYC), summing to 95 min.", "Together these used 68 vCPU-hours.", "Its runs, timed or not, include those on the perfect crystal, but not any shared ones behind its elements' energies and its competing phases."]}}